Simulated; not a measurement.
{"formula": "BaRu2O8", "space_group": "C2/m", "property": "a calculation that gave no result", "of": {"calculation": "magnetocrystalline anisotropy", "settings": {"functional": "r2SCAN", "self-consistent": false}}, "method": {"name": "magnetocrystalline anisotropy, for the crystal as relaxed in r²SCAN", "program": "dft"}, "notes": ["The remaining notes are on the crystal's structure and ground state.", "Without a U, r²SCAN can turn an insulating oxide or halide with moments into a metal.", "r²SCAN can give a metal moments that are too large, or that the real one lacks, and can choose the wrong order."], "caution": "The crystal's structure or ground state is in some doubt; see the notes after the results.", "structure": {"cell": {"a": 10.806, "b": 5.318, "c": 6.742, "beta": 111.63}, "sites": [["Ba", "2a", 0, 0, 0], ["Ru", "4i", 0.2115, 0, 0.694], ["O", "4i", 0.1666, 0, 0.4193], ["O", "4i", 0.3828, 0, 0.8186], ["O", "8j", 0.1442, 0.2507, 0.7802]], "relaxed_in": "r²SCAN", "starting_structure": "a calculated one from the Alexandria database"}, "ground_state": {"method": "r²SCAN", "program": "dft", "energy_above_hull_meV_per_atom": 100, "magnetic_order": "ferromagnetic", "kind_of_order_is_decided_in_this_method": false}, "notes_on_the_results": {"notes": ["The anisotropy is not settled, since the spins' response to spin–orbit coupling could not be solved.", "The remaining notes are on the crystal's structure and ground state.", "The magnetic order is undecided, since the lowest states are too close to rank with confidence.", "The ground state leaves out spin–orbit coupling, which is strong on Ru, and can change or remove the moments, and with them the order and any gap."]}, "run_times": {"this_calculation": ["r²SCAN single point with force-theorem magnetic anisotropy, stopped by an error (11 atoms, 245 k-points, spin-polarised): 37 s on 16 vCPUs (AMD EPYC)."]}}